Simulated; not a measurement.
{"formula": "LiSb3O8", "space_group": "P2_1/c", "property": "Bader charges", "method": {"name": "r²SCAN, with Bader's analysis of the density", "program": "our DFT code", "known_error": "In our tests on over 100 crystals, our DFT code's and VASP's mean charges of an element differed by 0.01 e in the median, and by about 0.3 e at most, in perchlorates, where our DFT code's match a calculation with all the electrons."}, "notes": ["Sites are numbered by element in the order of the structure's list, and are given only where an element's atoms differ by 0.05 e or more.", "A Bader charge is not an oxidation state: in a salt it's usually smaller, and in an alloy it also counts how the atoms share the space.", "Our own script averages the atoms' charges, and gives any maximum of the density on a bond between two like atoms of a non-metal or metalloid to those atoms.", "The values leave out spin–orbit coupling.", "The remaining notes are on the crystal's structure and ground state.", "The gap in r²SCAN is typically 20 to 30% too narrow, by our tests."], "values": {"mean_charges_e": {"Li": 0.91, "Sb": 3.11, "O": -1.28}, "charges_of_unlike_sites_e": {"O1": -1.3, "O2": -1.24, "O3": -1.29, "O4": -1.29}, "mean_basin_volumes_Å3": {"Li": 3.0, "Sb": 9.0, "O": 13.2}}, "structure": {"cell": {"a": 5.624, "b": 4.721, "c": 10.3, "beta": 96.45}, "sites": [["Li", "2a", 0, 0, 0], ["Sb", "2d", 0.5, 0, 0.5], ["Sb", "4e", 0.2367, 0.0211, 0.7513], ["O", "4e", 0.0139, 0.1903, 0.1764], ["O", "4e", 0.2352, 0.6687, 0.0815], ["O", "4e", 0.2825, 0.2063, 0.9205], ["O", "4e", 0.4785, 0.7176, 0.8259]], "relaxed_in": "r²SCAN", "starting_structure": "a measured one from the Crystallography Open Database"}, "ground_state": {"method": "r²SCAN", "program": "our DFT code", "energy_above_hull_meV_per_atom": 0, "magnetic_order": "none"}, "run_times": {"this_property": ["Our DFT code, r²SCAN single point with Bader charges (24 atoms, 144 k-points): 13 s on 16 vCPUs (AMD EPYC)."]}}